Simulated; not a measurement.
{"formula": "AgCdFeF6", "space_group": "P4_2nm", "property": "effective masses", "method": {"name": "r²SCAN+U without spin–orbit coupling or phonons, as the bare bands' conductivity masses, averaged over each edge's carriers at 300 K", "program": "The DFT code and BoltzTraP2 26.3.1"}, "notes": ["A carrier's mass is the harmonic mean over directions.", "The distance to the next band is the least at one k-point, among the states within 0.1 eV of the edge.", "Spin–orbit coupling splits a degenerate valence top, and can make the holes' density-of-states mass lighter.", "The moments are held in their order, which a real crystal may have lost at 300 K. Another order, even of nearly the same energy, can halve or double a heavy mass.", "Values are capped at 50 mₑ. A heavier mass is only rough, and the interpolation's noise can make it far too light.", "These masses can depend strongly on the U, and with the same U two codes differed by a quarter in one of our tests. Real carriers in such a crystal may hop as small polarons, which are left out.", "The remaining notes are on the crystal's structure and ground state.", "In our tests on five chlorides and bromides, the gap in r²SCAN with a U was up to 1.5 eV too narrow. We have tested no fluoride, whose gap may be several eV too narrow.", "r²SCAN+U can choose the wrong magnetic order, or give one to a crystal that really has none."], "caution": "Some of these results are doubtful; see the notes after them.", "structure": {"cell": {"a": 5.086, "c": 10.074}, "sites": [["Ag", "2a", 0, 0, 0], ["Cd", "2a", 0, 0, 0.3271], ["Fe", "2a", 0, 0, 0.6645], ["F", "4c", 0.1742, 0.1742, 0.5149], ["F", "4c", 0.1948, 0.1948, 0.7992], ["F", "4c", 0.2313, 0.2313, 0.1772]], "relaxed_in": "r²SCAN+U (U = 2.5 eV on Fe)", "starting_structure": "a calculated one from the Alexandria database"}, "values": {"electron_mass_mₑ": "over 50", "electron_masses_by_direction_mₑ": {"in the ab plane": "over 50", "along c": "over 50"}, "electron_density_of_states_mass_mₑ": 28, "effective_density_of_conduction_states_at_300_K_per_cm3": 3.7e+21, "distance_to_the_next_conduction_band_of_its_spin_eV": 0.0, "hole_mass_mₑ": 5.5, "hole_masses_by_direction_mₑ": {"in the ab plane": 3.7, "along c": "over 50"}, "hole_density_of_states_mass_mₑ": 16, "effective_density_of_valence_states_at_300_K_per_cm3": 1.6e+21, "distance_to_the_next_valence_band_of_its_spin_eV": 0.0}, "ground_state": {"method": "r²SCAN+U", "program": "dft", "energy_above_hull_meV_per_atom": 37, "magnetic_order": "antiferromagnetic"}, "notes_on_the_results": {"notes": ["Electrons: 220 mₑ in the ab plane and 78 along c, with a harmonic mean of 140. Their density-of-states mass, with all bands and valleys, is 28.1 mₑ. At the edge's own wavevector, the next band of its spin lies 0.05 eV higher. Among the states within 0.1 eV of the edge, that vertical distance falls to zero.", "Holes: 3.67 mₑ in the ab plane and over 2900 along c, with a harmonic mean of 5.50. Their density-of-states mass, with all bands and valleys, is 16.3 mₑ. Two bands of one spin meet at the edge, to within 5 meV.", "The gap of these bands, 1.87 eV, is well under HSE06's, 3.27, but HSE06 can overstate the gaps of such compounds, so either may be the nearer.", "The magnetic cell is twice as large as the crystal's primitive cell. That folds the bands, so the next band can be the same one, brought from another wavevector."], "on_the_method": {"known_error": "We have no test on magnets or on bands as narrow as its electrons' and holes', whose masses depend strongly on the functional and the U, and whose real carriers often hop as small polarons."}}, "run_times": {"this_property": ["r²SCAN+U single point with band energies, 8 runs (36 atoms, 72 k-points, spin-polarised): from 26 s (bands at 2 k-points) to 6.3 min (bands at 160 k-points) on 16 vCPUs (Intel Xeon), summing to 28 min.", "BoltzTraP2, band interpolation and Boltzmann transport (36 atoms, 30 bands, 280 irreducible k-points): 7 s on 4 vCPUs (Intel Xeon).", "Together these used 7.4 vCPU-hours."]}}